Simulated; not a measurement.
{"formula": "SrMg11Al", "space_group": "C2/m", "property": "orbital make-up of the electronic states", "method": {"name": "r²SCAN, with Löwdin's projections of the states", "program": "our DFT code", "known_error": "In our tests on 61 crystals, our DFT code and VASP agreed within 0.05 eV on a centre and 1 point on a share nine times in ten, but another choice of orbitals often changes a share by 10 to 60% of itself, and typically moves a centre by 0.1 eV, or by 0.3 for an early metal's d and 0.7 for a metal's p."}, "notes": ["Our DFT code projects the states on free atoms' orbitals, made orthogonal by Löwdin's method, and our own script averages over energy, so counts and shares are approximate.", "A shell's centre is the mean energy of the middle 80% of its filled states, over all its element's atoms, and its marks are the means around their 10% and 90% points. Its count includes its share of the bonds, so a formally empty shell has one too.", "Energies are from the Fermi level, and states are counted down to −17 eV. A shell may have gaps between its marks, so its centre is a mean and needn't be a level. Weight in a distant band can pull a mark far out, and the centre too.", "Densities of states are of both spins, and are converged to about 5%, except beside narrow peaks and in dips. Those at the Fermi level are averaged over about 0.1 eV, so beside a steep edge they take in its tail.", "The empty d shell of Sr is projected on for the shares, and not for the counts.", "The d shell of Sr is wide enough to take in part of the neighbours' states, so its weight at the Fermi level can be too high."], "caution": "Some of these results are doubtful; see the notes after them.", "values": {"filled_shells": {"Al 3p": {"electrons_per_atom": 3.7, "centre_eV": -2.44, "lower_mark_eV": -4.7, "upper_mark_eV": -0.6}}, "states_at_the_fermi_level_per_eV_per_atom": 0.4, "mean_states_per_eV_per_atom_in_ranges_from_the_fermi_level": {"−1.5 to 0 eV": 0.43, "−0.3 to 0 eV": 0.41, "0 to 0.3 eV": 0.36, "0 to 1.5 eV": 0.41}, "shares_at_the_fermi_level_percent": {"Sr 4d": 18, "Al 3p": 9, "the rest": 73}, "states_at_the_fermi_level_per_eV_per_atom_of_its_element": {"Sr 4d": 0.95, "Al 3p": 0.44}}, "structure": {"cell": {"a": 5.859, "b": 14.633, "c": 7.836, "beta": 111.29}, "sites": [["Sr", "2a", 0, 0, 0], ["Mg", "2c", 0, 0, 0.5], ["Mg", "4e", 0.25, 0.25, 0], ["Mg", "8j", 0.106, 0.3925, 0.2218], ["Mg", "8j", 0.1785, 0.1753, 0.3577], ["Al", "2d", 0, 0.5, 0.5]], "relaxed_in": "r²SCAN", "starting_structure": "a calculated one from the Alexandria database"}, "ground_state": {"method": "r²SCAN", "program": "our DFT code", "energy_above_hull_meV_per_atom": 10, "magnetic_order": "none"}, "notes_on_the_results": {"notes": ["Within 1.5 eV of the Fermi level the density of states, per eV and atom and averaged over about 0.1 eV, is highest (0.56) at the upper end of that range. Within 1.5 eV of the Fermi level it is lowest (0.35) at +0.20 eV.", "The rest of the states lies in shells that aren't named, such as most elements' outer s, or in no orbital, as between the atoms. At the Fermi level it is so large that the named shells are a poor description. Most metals' empty p shells aren't projected on, so their neighbours' counts and shares take in part of that weight."]}, "run_times": {"this_property": ["Our DFT code, r²SCAN single point with density of states, 2 runs (13 atoms, 245 k-points, 1,521-point k-mesh for the density of states): 53 to 58 s each on 16 vCPUs (AMD EPYC).", "Of these, the runs added for the analysis of the shells (methods run: r²SCAN) used 15 vCPU-minutes.", "Of these, the runs added for the analysis of the Fermi level (methods run: r²SCAN) used 14 vCPU-minutes.", "A calculation may also rest on runs that weren't added for it."]}}